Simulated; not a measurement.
{"formula": "Pu2H2Br3Cl", "space_group": "P3m1", "property": "orbital make-up of the electronic states", "method": {"name": "r²SCAN+rVV10, with Löwdin's projections of the states", "program": "our DFT code", "known_error": "In our tests on 61 crystals, our DFT code and VASP agreed within 0.05 eV on a centre and 1 point on a share nine times in ten, but another choice of orbitals often changes a share by 10 to 60% of itself, and typically moves a centre by 0.1 eV, or by 0.3 for an early metal's d and 0.7 for a metal's p."}, "notes": ["Our DFT code projects the states on free atoms' orbitals, made orthogonal by Löwdin's method, and our own script averages over energy, so counts and shares are approximate.", "A shell's centre is the mean energy of the middle 80% of its filled states, over all its element's atoms, and its marks are the means around their 10% and 90% points. Its count includes its share of the bonds, so a formally empty shell has one too.", "Energies are from the valence-band top, and states are counted down to −12 eV, or −17 for Pu 6d, Br 4p and Cl 3p. A shell may have gaps between its marks, so its centre is a mean and needn't be a level. Weight in a distant band can pull a mark far out, and the centre too.", "In reality the 5f states of Pu are much changed by spin–orbit coupling and by correlation, which are left out, so their figures are only a rough guide.", "The shares of the highest filled and the lowest empty state are means over any states that are degenerate with them. Those within 0.3 eV can differ, since a flatter band nearby can outweigh that state.", "The rest of the states lies in shells that aren't named, such as most elements' outer s, or in no orbital, as between the atoms. Most metals' empty p shells aren't projected on, so their neighbours' counts and shares take in part of that weight.", "The d shell of Pu is wide enough to take in part of the neighbours' states, so its weight in the filled states can be too high.", "These states are calculated without spin–orbit coupling, which would split Br 4p.", "The remaining notes are on the crystal's structure and ground state.", "A partly filled 5f shell has several states in r²SCAN, and a calculation can end in one that is up to 0.1 eV per atom above the lowest, with another gap and another ranking of the magnetic orders.", "r²SCAN puts the filled 5f levels of plutonium too high and the empty ones too low, so the real gap may be much wider than r²SCAN's, as it was by 1.5 to 2 eV in our tests of three dioxides.", "r²SCAN+rVV10 can choose the wrong magnetic order, or give one to a crystal that really has none."], "caution": "The crystal's structure or ground state is in some doubt; see the notes after the results.", "structure": {"cell": {"a": 3.919, "c": 13.688}, "sites": [["Pu", "1a", 0, 0, 0], ["Pu", "1a", 0, 0, 0.4877], ["H", "1b", "1/3", "2/3", 0.4898], ["H", "1c", "2/3", "1/3", 1.0016], ["Br", "1b", "1/3", "2/3", 0.1422], ["Br", "1b", "1/3", "2/3", 0.858], ["Br", "1c", "2/3", "1/3", 0.6308], ["Cl", "1c", "2/3", "1/3", 0.3608]], "relaxed_in": "r²SCAN+rVV10", "starting_structure": "a calculated one from the Open Quantum Materials Database"}, "values": {"filled_shells": {"Pu 6d": {"electrons_per_atom": 2.0, "centre_eV": null, "lower_mark_eV": null, "upper_mark_eV": -2.6}, "Pu 5f": {"electrons_per_atom": 5.3, "centre_eV": -0.87, "lower_mark_eV": -2.4, "upper_mark_eV": -0.1}, "H 1s": {"electrons_per_atom": 1.0, "centre_eV": -3.56, "lower_mark_eV": -5.6, "upper_mark_eV": -2.5}, "Br 4p": {"electrons_per_atom": 5.2, "centre_eV": -3.48, "lower_mark_eV": -4.8, "upper_mark_eV": -2.6}, "Cl 3p": {"electrons_per_atom": 5.3, "centre_eV": -4.31, "lower_mark_eV": -5.3, "upper_mark_eV": -3.2}}, "shares_within_0.3_eV_of_the_valence_band_top_percent": {"Pu 5f": 93, "Br 4p": 3, "Pu 6d": 2, "Cl 3p": 1, "the rest": 1}, "shares_within_0.3_eV_of_the_conduction_band_bottom_percent": {"Pu 5f": 92, "Pu 6d": 4, "Br 4p": 2, "Cl 3p": 1, "H 1s": 1, "the rest": 1}, "shares_of_the_highest_filled_state_percent": {"Pu 5f": 94, "Br 4p": 5, "Pu 6d": 1}, "shares_of_the_lowest_empty_state_percent": {"Pu 5f": 91, "Pu 6d": 5, "Cl 3p": 2, "Br 4p": 1, "the rest": 1}}, "ground_state": {"method": "r²SCAN+rVV10", "program": "our DFT code", "energy_above_hull_meV_per_atom": 0, "magnetic_order": "antiferromagnetic", "kind_of_order_is_decided_in_this_method": false}, "notes_on_the_results": {"notes": ["Part of Pu 6d lies far down, among the s bands, which pull its lower mark down to −14.4 eV, and can pull its centre too, which comes out at −4.92 eV, so neither is given as a value.", "The remaining notes are on the crystal's structure and ground state.", "The ground state's moments on plutonium are the spins alone, without the orbital moments that spin–orbit coupling brings. The real moments on plutonium, and their order, may be quite different, or they may vanish.", "The magnetic order is undecided, since the lowest states are too close to rank with confidence.", "The gap depends on the order: in r²SCAN+rVV10 and on the same k-points, another state, with a net moment of 10.0 μB per formula unit, has a gap that is 0.15 eV narrower.", "In its magnetic order, a distortion shifts atoms by up to 0.01 Å, which is averaged out in the structure that is given."]}, "run_times": {"this_property": ["Our DFT code, r²SCAN+rVV10 single point with density of states (16 atoms, 120 k-points, 448-point k-mesh for the density of states, spin-polarised): 3.6 min on 16 vCPUs (Intel Xeon)."]}}